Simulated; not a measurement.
{"formula": "C6H6NO6PZn", "space_group": "P2_1/m", "property": "one free layer's structure and bands, and the energy to peel it off the crystal", "method": {"name": "r²SCAN+rVV10, with HSE06 for the gap that is marked so", "program": "dft", "known_error": "In our tests its exfoliation energies lay within the wide scatter of measurements for three crystals and 35% under the one measurement for a fourth, the gaps of 11 monolayers were on average a fifth narrower than tunnelling spectra give on a substrate (which itself narrows them), and the ionisation energies of three dichalcogenides were within 0.15 eV of the usual values on a substrate, so that with the narrow gaps their affinities came out 0.4 to 0.6 eV too large, while wide-gap BN's ionisation energy was 1.5 eV too small. Those tests were all without HSE06."}, "notes": ["The layers touch through hydrogen atoms and may be held by hydrogen bonds, which hold none of the crystals in our tests.", "X lies along the layer's a, and Y along its b.", "The layer's values leave out spin–orbit coupling.", "The shortest contact between the crystal's layers is H–O.", "The layer was relaxed with about 14 Å of vacuum between its images, keeping its symmetry, and wasn't tested for distortions or unstable vibrations. Its cell is converged to about 0.3% by its stress, with any steps made between relaxations in fixed cells.", "The space group and the ground state are the bulk crystal's, as are the sizes of the errors in the later notes, though their warnings about the method hold for the layer too.", "The remaining notes are on the crystal's structure and ground state.", "The gap in r²SCAN+rVV10 is typically 20 to 30% too narrow, by our tests."], "caution": "Some of these results are doubtful; see the notes after them.", "structure": {"free_layer": {"layer_group_in_its_standard_setting": "p2_1/m11", "cell": {"a": 6.381, "b": 9.21, "gamma": 90.0}, "columns": ["element", "x", "y", "height_Å"], "atoms": [["N", 0.75, 0.8388, -1.31], ["N", 0.25, 0.1612, 1.31], ["H", 0.6276, 0.1142, -3.97], ["H", 0.8724, 0.1142, -3.97], ["H", 0.75, 0.7896, -3.312], ["H", 0.75, 0.5192, -2.919], ["H", 0.25, 0.3919, -1.291], ["H", 0.25, 0.7695, -0.707], ["H", 0.75, 0.2305, 0.707], ["H", 0.75, 0.6081, 1.291], ["H", 0.25, 0.4808, 2.919], ["H", 0.25, 0.2104, 3.312], ["H", 0.1276, 0.8858, 3.97], ["H", 0.3724, 0.8858, 3.97], ["Zn", 0.75, 0.0635, -1.618], ["Zn", 0.25, 0.9365, 1.618], ["C", 0.75, 0.7433, -2.316], ["C", 0.75, 0.5954, -2.097], ["C", 0.75, 0.5446, -0.786], ["C", 0.75, 0.3844, -0.571], ["C", 0.25, 0.3559, -0.26], ["C", 0.75, 0.792, -0.038], ["C", 0.25, 0.208, 0.038], ["C", 0.75, 0.6441, 0.26], ["C", 0.25, 0.6156, 0.571], ["C", 0.25, 0.4554, 0.786], ["C", 0.25, 0.4046, 2.097], ["C", 0.25, 0.2567, 2.316], ["P", 0.25, 0.0686, -1.27], ["P", 0.75, 0.9314, 1.27], ["O", 0.75, 0.0534, -3.891], ["O", 0.0537, 0.0904, -2.093], ["O", 0.4463, 0.0904, -2.093], ["O", 0.75, 0.3022, -1.539], ["O", 0.25, 0.6571, -0.679], ["O", 0.25, 0.9271, -0.452], ["O", 0.75, 0.073, 0.452], ["O", 0.75, 0.3429, 0.679], ["O", 0.25, 0.6978, 1.539], ["O", 0.5537, 0.9096, 2.093], ["O", 0.9463, 0.9096, 2.093], ["O", 0.25, 0.9466, 3.891]], "relaxed_in": "r²SCAN+rVV10"}, "bulk_crystal": {"cell": {"a": 8.007, "b": 6.48, "c": 8.986, "beta": 114.75}, "sites": [["N", "2e", 0.0301, 0.25, 0.2396], ["H", "2e", 0.2091, 0.25, 0.6521], ["H", "2e", 0.4818, 0.25, 0.3302], ["H", "2e", 0.8073, 0.25, 0.7308], ["H", "2e", 0.9073, 0.25, 0.4002], ["H", "4f", 0.479, 0.6334, 0.8977], ["Zn", "2e", 0.7839, 0.25, 0.0281], ["C", "2e", 0.0386, 0.25, 0.3918], ["C", "2e", 0.1853, 0.25, 0.2167], ["C", "2e", 0.204, 0.25, 0.5296], ["C", "2e", 0.357, 0.25, 0.3495], ["C", "2e", 0.3661, 0.25, 0.5071], ["C", "2e", 0.5454, 0.25, 0.6537], ["P", "2e", 0.1629, 0.25, 0.0048], ["O", "2e", 0.5488, 0.25, 0.7916], ["O", "2e", 0.605, 0.25, 0.1455], ["O", "2e", 0.6911, 0.25, 0.6224], ["O", "2e", 0.9548, 0.25, 0.9022], ["O", "4f", 0.2613, 0.0588, 0.9853]], "relaxed_in": "r²SCAN+rVV10", "starting_structure": "a measured one from the Crystallography Open Database"}}, "values": {"exfoliation_energy_meV_per_Å2": 26.2, "exfoliation_energy_meV_per_atom": 37, "exfoliation_energy_without_relaxing_the_layer_meV_per_Å2": 31.9, "layer_band_gap_eV": 2.76, "layer_gap_is_direct": false, "layer_least_direct_gap_eV": 2.88, "layer_valence_top_at": "a point 0.9 of the way from Γ to X", "layer_conduction_bottom_at": "Y", "layer_band_gap_hse06_eV": 4.05, "layer_ionisation_energy_eV": 5.86, "layer_electron_affinity_eV": 3.1, "layer_magnetic_order": "none", "layer_thickness_between_outermost_nuclei_Å": 7.94, "layer_strain_when_freed_percent": {"least": -1.5, "greatest": 0.1}, "layer_spacing_in_the_crystal_Å": 7.1, "shortest_contact_between_layers_Å": 1.96}, "ground_state": {"method": "r²SCAN+rVV10", "program": "dft", "energy_above_hull_meV_per_atom": 183, "magnetic_order": "none"}, "notes_on_the_results": {"notes": ["Where the edges lie is less sure than the gap, since other valleys may come close.", "In HSE06, by the DFT code, at the same positions and without spin–orbit coupling, the layer's gap is 4.05 eV, indirect by 0.13 eV. The crystal's gap in HSE06 is 4.05 eV."]}, "run_times": {"this_property": ["r²SCAN+rVV10 single point, 12 runs (42 atoms): from 7 s (48 k-points) to 17 s (12 k-points, cell with vacuum) on 16 vCPUs (AMD EPYC), summing to 2.3 min.", "r²SCAN+rVV10 relaxation in a fixed cell, 6 runs (42 atoms): from 25 s (12 k-points, cell with vacuum, 9 steps) to 31 s (12 k-points, cell with vacuum, 8 steps) on 16 vCPUs (AMD EPYC), summing to 2.7 min.", "r²SCAN+rVV10 single point with band energies, 4 runs (42 atoms, 12 k-points, cell with vacuum): from 22 s (bands at 20 k-points) to 51 s (bands at 50 k-points) on 16 vCPUs (AMD EPYC), summing to 2.3 min.", "HSE06 single point with band energies (42 atoms, 6 k-points, bands at 3 k-points, cell with vacuum): 48 s on 32 vCPUs (AMD EPYC).", "HSE06 single point with band energies (42 atoms, 24 k-points, bands at 3 k-points): 39 s on 16 vCPUs (AMD EPYC).", "Together these used 2.6 vCPU-hours."]}}